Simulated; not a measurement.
{"step": "CH3C(C)OH* → CH3C(C)O* + H*", "face": "Rh(111)", "about": "Part of a network of reactions for the thermal atomic layer deposition of Rh on itself. The slab was cut from the crystal at rev-vdW-DF2's lattice (a = 3.811 Å), and is 6.6 Å thick, with its lowest 50% of atoms held. In rev-vdW-DF2's tests of this slab with Cl, CO and an adatom, a finer k-mesh than the energies' moved an energy of adsorption by up to 0.01 eV (0.6%), a wider cell (where the site was the same) by 0.04 eV (2.1%), and more held layers by 0.06 eV (3.0%), where the percentages are of those energies' mean size. The clean slab has no moment in rev-vdW-DF2, but r²SCAN+rVV10 has a magnetic state that is 3 meV an atom lower, which isn't used.", "method": "Plane-wave PAW DFT in our DFT code. rev-vdW-DF2 made the structures and vibrations, from starts that learned potentials proposed, and r²SCAN+rVV10, optB88-vdW and RPBE are single points on those structures. optB88-vdW is close kin to rev-vdW-DF2, so their agreement shows little, and RPBE has no dispersion, so it binds large fragments too weakly. A star marks what is adsorbed. Each fragment is alone in its cell on a clean face, where a film that grows is crowded and rough. Energies are electronic, with no zero-point energy unless they say so. The slab is Rh64, with its lowest 32 atoms held, in a cell of 1.01 nm² by 25 Å, with a dipole correction. Its k-mesh is 2×2 shifted for structures and 3×3 shifted for energies, which are extrapolated from a Gaussian smearing of 0.2 eV. Each energy had a search for lower electronic states. rev-vdW-DF2's also tested for a magnet, and the other methods have spin only where it found one. Wavenumbers are with the slab held still, so by the reduced mass the stretch of a bond to one of its atoms is too low, by up to about half where that atom is much the lighter. Reactants and products are each at their lowest found, and apart, from runs that aren't among those timed here. Atoms count as bonded within 1.22 times the sum of their covalent radii plus 0.1 Å, and hollows of different stacking aren't told apart.", "search": "The learned potential PET-MAD began 18 scans and 40 guesses with the bonds half made, and refined the lowest, which it also tried at 24 other places. Another learned potential climbed from 32 copies of the lowest tops. DFT tried 4 of the lowest paths, and a lower one may exist. Moves between sites and conformers are taken to be faster than the step. One calculator jumped between all these structures, which is the likely cause of any warning on its trajectory's energy.", "known_errors": ["Against 15 barriers of small molecules on Ru, Rh, Ir and NiAl, derived from measurements (three are those of functionals that match molecular beams, one of them RPBE), the mean absolute error was 0.41 eV (46% of the mean size) in rev-vdW-DF2, 0.50 (55%) in r²SCAN+rVV10, 0.35 (39%) in optB88-vdW and 0.16 (18%) in RPBE. On average rev-vdW-DF2 put the 7 from the gas 0.56 eV (77%) too low, the 5 splittings on the surface 0.29 eV (31%) too low and the 3 recombinations 0.28 eV (22%) too high. In rev-vdW-DF2, 29 differences between them of over 0.2 eV (0.87 on average) were 58% off, and 86% had the right sign. So rev-vdW-DF2 missed our pass mark (0.2 eV and 25%, with differences under 50% off and 85% right in sign). RPBE met it. Trends between faces are barely tested. No measured case had a halogen, a precursor or a large ligand, or was on Mo or a silicide.", "A random 162 steps were searched again on PET-MAD alone, about three times as hard and from another seed. In rev-vdW-DF2 its top was over 0.1 eV lower (about 14% of a typical barrier) in 24, and that much higher in 11. Only 10 of the lower ones were converged saddles that lead to the products, and those were at most 0.5 eV lower.", "As a test of the program alone, VASP made r²SCAN+rVV10 single points on the same structures for 1099 steps of smaller fragments without spin. Its barriers differed from our DFT code's by a mean 0.004 eV (0.6% of their mean size), and by at most 0.03."], "outcome": "The top is a saddle that was converged on DFT's forces, with a negative curvature along its mode. DFT relaxations from its two sides gave the structures before and after it. Those could stop at 0.05 eV/Å, so either may be a shelf and no true minimum.", "top_above_the_reactants_eV": {"rev-vdW-DF2": 0.56, "r²SCAN+rVV10": 0.63, "optB88-vdW": 0.57, "RPBE": 0.5, "range": "0.13 eV, 23% of their mean size (0.07 eV without RPBE)"}, "reaction_energy_eV": {"rev-vdW-DF2": 0.07, "r²SCAN+rVV10": -0.05, "optB88-vdW": 0.09, "RPBE": 0.22, "range": "0.27 eV, 251% of their mean size (0.14 eV without RPBE)", "signs": "differ"}, "rates": {"about": "By transition-state theory, at kT/h over the highest in free energy of the top and the two sides, with no tunnelling, diffusion or count of equivalent paths. Where two fragments meet, a constant is per site, and is to be multiplied by both coverages. The adsorbate's atoms vibrate harmonically on a rigid slab, with imaginary modes and those under 50 cm⁻¹ raised to that, which understates the entropy of what is loosely bound.", "°C": [200, 300, 400], "forward": {"rev-vdW-DF2_zero_point_change_to_the_top_eV": -0.18, "rev-vdW-DF2_prefactor_over_the_top_at_300_°C_per_s": "1.8e+13", "log10_rate_constant_per_s": {"rev-vdW-DF2": [9.1, 9.9, 10.4], "r²SCAN+rVV10": [8.4, 9.3, 9.9], "optB88-vdW": [9.0, 9.8, 10.3], "RPBE": [9.7, 10.4, 10.9], "range": [1.3, 1.1, 1.0], "range_without_RPBE": [0.7, 0.6, 0.5]}}, "backward": {"rev-vdW-DF2_zero_point_change_to_the_top_eV": -0.02, "rev-vdW-DF2_prefactor_over_the_top_at_300_°C_per_s": "7.1e+13", "log10_rate_constant_per_s": {"rev-vdW-DF2": [8.8, 9.7, 10.4], "r²SCAN+rVV10": [6.8, 8.1, 9.0], "optB88-vdW": [8.9, 9.8, 10.5], "RPBE": [11.0, 11.6, 11.9], "range": [4.2, 3.5, 2.9], "range_without_RPBE": [2.1, 1.7, 1.5]}}}, "in_rev-vdW-DF2": {"apart": {"CH3C(C)OH*": "C to 3 Rh", "CH3C(C)O*": "C to 3 Rh; C to 1 Rh; O to 1 Rh", "H*": "H to 3 Rh"}, "along_the_path": {"before": {"eV_against_the_top_on_the_structures_mesh": -0.55, "parting_O7–H8_Å": 0.99, "bonded": "C to 3 Rh"}, "top": {"eV_against_the_top_on_the_structures_mesh": 0.0, "parting_O7–H8_Å": 1.43, "bonded": "C to 3 Rh; H to 1 Rh"}, "after": {"eV_against_the_top_on_the_structures_mesh": -0.45, "parting_O7–H8_Å": 3.26, "bonded": "C to 3 Rh; H to 3 Rh"}}, "at_the_top": {"bonds_to_the_slab_Å": {"C1–Rh(s)": [1.97, 1.98, 2.0], "H8–Rh(s)": [1.75]}, "own_bonds_Å": {"C1–C2": 1.45, "C2–C3": 1.49, "C3–H4": 1.1, "C3–H5": 1.1, "C3–H6": 1.1, "C2–O7": 1.26}, "bader_charge_e": -0.15, "bader_charges_e": {"C1": -0.35, "C2": 0.83, "C3": 0.02, "H4": 0.05, "H5": 0.05, "H6": 0.04, "O7": -1.01, "H8": 0.23}, "work_function_eV": {"clean": 5.43, "with_it": 4.98}, "d_band_centre_of_the_bonded_atoms_when_clean_eV": -1.77, "largest_move_of_a_slab_atom_Å": 0.13, "wavenumbers_cm-1": "921i 35 39 85 112 249 362 412 522 575 649 708 940 984 992 1153 1285 1338 1408 1423 1520 2951 3012 3042", "structure_Å": "C1 0.00 0.00 1.25; C2 -0.15 -0.05 2.69; C3 0.86 0.51 3.63; H4 0.37 1.18 4.35; H5 1.30 -0.32 4.21; H6 1.66 1.04 3.10; O7 -1.20 -0.60 3.12; H8 -1.75 -0.92 1.83; Rh(s) -1.44 -0.81 0.11; Rh(s) 1.36 -0.82 0.08; Rh(s) -0.04 1.59 0.07"}}, "run_times": ["a search for a fragment's poses with the learned potential PET-MAD (72 atoms): 455 s on 16 vCPUs (AMD EPYC).", "a search for a step's saddles with the learned potential PET-MAD (72 atoms): 1,092 s on 16 vCPUs (AMD EPYC).", "rev-vdW-DF2 search for a saddle and its ends in our DFT code, with the learned potential PET-MAD choosing the steps, 2 runs (72 atoms): 661 to 721 s each on 16 vCPUs (AMD EPYC).", "rev-vdW-DF2 relaxation of a slab in our DFT code (64 atoms): 27 s on 16 vCPUs (AMD EPYC).", "rev-vdW-DF2 single point on a slab in our DFT code, with a search for lower electronic states, 3 runs (64 to 72 atoms): 18 to 392 s each on 16 vCPUs (AMD EPYC).", "r²SCAN+rVV10 single point on a slab in our DFT code, with a search for lower electronic states, 2 runs (64 to 72 atoms): 101 to 204 s each on 16 vCPUs (AMD EPYC).", "optB88-vdW single point on a slab in our DFT code, with a search for lower electronic states, 2 runs (64 to 72 atoms): 40 to 91 s each on 16 vCPUs (AMD EPYC).", "RPBE single point on a slab in our DFT code, with a search for lower electronic states, 2 runs (64 to 72 atoms): 29 to 66 s each on 16 vCPUs (AMD EPYC).", "searches for saddles and their ends with a learned potential, and not DFT (72 atoms): 15 s on one shared H100.", "rev-vdW-DF2 force constants of an adsorbate by finite differences in our DFT code, 2 runs (72 atoms): 340 to 411 s each on 16 vCPUs (AMD EPYC)."]}